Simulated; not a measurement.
{"formula": "BaLaB12", "space_group": "P4/mmm", "property": "Bader charges", "method": {"name": "r²SCAN, with Bader's analysis of the density", "program": "our DFT code", "known_error": "In our tests on over 100 crystals, our DFT code's and VASP's mean charges of an element differed by 0.01 e in the median, and by about 0.3 e at most, in perchlorates, where our DFT code's match a calculation with all the electrons."}, "notes": ["Sites are numbered by element in the order of the structure's list, and are given only where an element's atoms differ by 0.05 e or more.", "A Bader charge is not an oxidation state: in a salt it's usually smaller, and in an alloy it also counts how the atoms share the space.", "Our own script averages the atoms' charges, and gives any maximum of the density on a bond between two like atoms of a non-metal or metalloid to those atoms.", "Electrons between the atoms, as in an electride, count as an atom's unless the density has a maximum there."], "values": {"mean_charges_e": {"Ba": 1.38, "La": 1.81, "B": -0.27}, "charges_of_unlike_sites_e": {"B1": -0.2, "B2": -0.33, "B3": -0.27}, "mean_basin_volumes_Å3": {"Ba": 21.5, "La": 20.0, "B": 8.9}}, "structure": {"cell": {"a": 4.203, "c": 8.418}, "sites": [["Ba", "1a", 0, 0, 0], ["La", "1b", 0, 0, 0.5], ["B", "2h", 0.5, 0.5, 0.1036], ["B", "2h", 0.5, 0.5, 0.4008], ["B", "8t", 0.2023, 0.5, 0.2538]], "relaxed_in": "r²SCAN", "starting_structure": "a calculated one from the Materials Project"}, "ground_state": {"method": "r²SCAN", "program": "our DFT code", "energy_above_hull_meV_per_atom": 0, "magnetic_order": "none"}, "run_times": {"this_property": ["Our DFT code, r²SCAN single point with Bader charges (14 atoms, 576 k-points): 22 s on 4 vCPUs (AMD EPYC)."]}}